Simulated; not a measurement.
{"formula": "Li6Hf2ZrN6", "space_group": "P-31m", "property": "relaxed structure and formation energy", "method": {"name": "r²SCAN", "program": "dft", "known_error": "On compounds other than oxides and halides in our tests, it missed measured formation enthalpies by 0.06 eV per atom and volumes by 1.6% on average. Its competing phases and elements may have used any of our builds. Put on one zero, their energies agreed within 0.13 meV per atom in nine of ten, but about one magnetic run in fifty ended in another state."}, "notes": ["A learned potential took the relaxation's first steps, and DFT finished it. No distortion of lower symmetry was looked for, except any that an order of spins or orbitals brings, so the crystal may be unstable against one.", "The values with spin–orbit coupling rest on a further run, with no atom moved. All the others leave it out.", "The hull is built from a list of measured and predicted phases of these elements, in the same method. Most of those were relaxed by a learned potential and then loosely by DFT, which in a few left the potential's cell as it was.", "In our tests the cohesive energies of 22 transition metals missed by 0.4 eV per atom on average, and a compound carries its elements' errors in proportion.", "The formation energy is relative to bcc Li, hcp Hf, ω-Zr (lower in r²SCAN than its usual form) and N₂ molecules.", "Our list of phases has no other structure of this formula, so none was compared.", "The gap in r²SCAN is typically 20 to 30% too narrow, by our tests."], "structure": {"cell": {"a": 5.639, "c": 5.424}, "sites": [["Li", "6k", 0.3335, 0, 0.3838], ["Hf", "2c", "1/3", "2/3", 0], ["Zr", "1a", 0, 0, 0], ["N", "6k", 0.3354, 0, 0.7779]], "relaxed_in": "r²SCAN", "before_relaxation": {"source": "a calculated one, made by putting other elements into a structure from the Materials Project or the Crystallography Open Database and relaxing it with the learned potential PET-OMat", "space_group": "P-31m", "cell": {"a": 5.66, "c": 5.464}, "sites": [["Li", "6k", 0.3338, 0, 0.3808], ["Hf", "2c", "1/3", "2/3", 0], ["Zr", "1a", 0, 0, 0], ["N", "6k", 0.3356, 0, 0.779]]}}, "values": {"formation_energy_eV_per_atom": -1.342, "energy_above_hull_meV_per_atom": 1, "cohesive_energy_eV_per_atom": 5.12, "band_gap_eV": 2.2, "gap_is_direct": false, "least_direct_gap_eV": 2.82, "density_g_per_cm3": 6.38, "volume_Å3_per_atom": 9.96, "magnetic_order": "none", "formation_energy_with_spin_orbit_eV_per_atom": -1.341, "band_gap_with_spin_orbit_eV": 2.17, "least_direct_gap_with_spin_orbit_eV": 2.82, "dimensions_of_bonding": 3, "is_polar": false, "nearest_neighbours_Å": {"Li–N": 2.06, "Hf–N": 2.23, "Zr–N": 2.24}, "neighbours": {"Li": "4 N (1 at 2.06, 2 at 2.08 and 1 at 2.14 Å) [LiN₄ tetrahedron, angles 103 to 115°]", "Hf": "6 N at 2.23 Å, 6 Li at 2.80 Å, 3 Hf at 3.26 Å and 3 Zr at 3.26 Å [HfN₆ octahedron, angles 86 to 94°]", "Zr": "6 N at 2.24 Å, 6 Li at 2.81 Å and 6 Hf at 3.26 Å [ZrN₆ octahedron, angles 86 to 94°]", "N": "4 Li (1 at 2.06, 2 at 2.08 and 1 at 2.14 Å), 2 Hf at 2.23 Å and 1 Zr at 2.24 Å"}, "shortest_distances_of_other_pairs_Å": {"Li–Li": 2.26}, "lowest_mixture_of_other_formulas": [{"formula": "Li2HfN2", "space_group": "P-3m1", "share_of_atoms": 0.667, "formation_energy_eV_per_atom": -1.357, "structure_is_from": "the Materials Project"}, {"formula": "Li2ZrN2", "space_group": "P-3m1", "share_of_atoms": 0.333, "formation_energy_eV_per_atom": -1.313, "structure_is_from": "the Materials Project"}], "energy_above_that_mixture_meV_per_atom": 1}, "notes_on_the_results": {"notes": ["Through its 4 N, Li shares edges with 3 Li, 2 Hf and 1 Zr, and corners with 6 Li (Li–N–Li 103 to 104°), 4 Hf and 2 Zr. Through its 6 N, Hf shares edges with 6 Li, 3 Hf and 3 Zr, and corners with 12 Li. Through its 6 N, Zr shares edges with 6 Li and 6 Hf, and corners with 12 Li.", "No moments survive from a start with parallel spins.", "The band gap is indirect, from Γ to L. The least direct gap lies at a point near k = (0.46, 0, 0). Here k is in the reciprocal axes of the conventional cell."]}, "run_times": {"relaxation_and_ground_state": ["The learned potential PET-MAD, first guess at the structure, which DFT may not use (15 atoms): 14 s on 4 vCPUs (AMD EPYC).", "r²SCAN single point, 3 runs (15 atoms): from 6 s (4×4×4 k-mesh) to 9 s (7×7×7 k-mesh) on 4 vCPUs, summing to 24 s.", "r²SCAN relaxation (15 atoms, 80 k-points, 6 steps): 12 s on 4 vCPUs (AMD EPYC).", "r²SCAN single point with band energies, 3 runs (15 atoms, 80 k-points): from 9 s (bands at 12 k-points) to 15 s (bands at 66 k-points) on 4 vCPUs, summing to 34 s.", "r²SCAN+SOC single point with band energies (15 atoms, 4×4×4 k-mesh, bands at 10 k-points): 7 s on 16 vCPUs (AMD EPYC).", "Together these used 7.5 vCPU-minutes."]}}